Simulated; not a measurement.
{"formula": "Er2SiO4Se", "space_group": "Pbcm", "property": "Bader charges", "method": {"name": "r²SCAN, with Bader's analysis of the density", "program": "our DFT code", "known_error": "In our tests on ten compounds of lanthanides with 4f in the core, our DFT code's charge on the lanthanide was 0.03 to 0.08 e higher than VASP's, and no other element's differed by more."}, "notes": ["A Bader charge is not an oxidation state: in a salt it's usually smaller, and in an alloy it also counts how the atoms share the space.", "Our own script averages the atoms' charges, and gives any maximum of the density on a bond between two like atoms of a non-metal or metalloid to those atoms.", "The remaining notes are on the crystal's structure and ground state.", "Er is calculated as trivalent, with its 4f electrons held in the core, so their moment and levels are left out. Its PAW file is pslibrary's, regenerated with an added f projector that was set by agreement with VASP.", "The gap in r²SCAN is usually too narrow, but the 4f levels that are left out, above all Pr's and Tb's, can really lie inside a wide gap, and make the real one narrower still."], "structure": {"cell": {"a": 5.948, "b": 6.859, "c": 10.692}, "sites": [["Er", "4c", 0.1079, 0.25, 0], ["Er", "4d", 0.368, 0.5272, 0.25], ["Si", "4c", 0.6126, 0.25, 0], ["O", "8e", 0.2229, 0.5674, 0.0317], ["O", "8e", 0.4446, 0.2414, 0.6212], ["Se", "4d", 0.0751, 0.871, 0.25]], "relaxed_in": "r²SCAN", "starting_structure": "a calculated one from the Materials Project"}, "values": {"mean_charges_e": {"Er": 2.18, "Si": 3.3, "O": -1.6, "Se": -1.27}, "mean_basin_volumes_Å3": {"Er": 13.1, "Si": 2.7, "O": 12.8, "Se": 29.1}}, "ground_state": {"method": "r²SCAN", "program": "our DFT code", "energy_above_hull_meV_per_atom": 2, "magnetic_order_without_4f_moments": "none"}, "run_times": {"this_property": ["Our DFT code, r²SCAN single point with Bader charges (32 atoms, 90 k-points): 23 s on 16 vCPUs (AMD EPYC)."]}}